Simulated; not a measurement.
{"formula": "LaCO", "space_group": "C2/m", "property": "Raman spectrum", "method": {"name": "harmonic modes at Γ, from force constants, Born charges and Raman tensors by perturbation theory in r²SCAN, with Placzek's formula for a powder's areas at 532 nm and 300 K, off resonance", "program": "The DFT code, with our own scripts for the modes, their symmetries and their areas", "known_error": "In our tests on 40 insulators, half of 110 measured Raman lines were met within 1.4%, and nine in ten within 7%; the line of largest area was the one that is measured strongest in 8 of 10 crystals (whose spectra we took from memory), and no efficiency was set against a measured one."}, "notes": ["Strongest means of largest area. Widths aren't calculated, and a narrow line may stand taller.", "Only a few kinds of bond are examined in naming a mode's motion, so it may also stretch others.", "The remaining notes are on the crystal's structure and ground state.", "The gap in r²SCAN is typically 20 to 30% too narrow, by our tests."], "structure": {"cell": {"a": 7.087, "b": 4.003, "c": 7.351, "beta": 95.47}, "sites": [["La", "4i", 0.184, 0, 0.2077], ["C", "4i", 0.4594, 0, 0.5718], ["O", "4i", 0.1524, 0, 0.8794]], "relaxed_in": "r²SCAN", "starting_structure": "a calculated one from the Materials Project"}, "values": {"lines_allowed_by_symmetry": 9, "strongest_line_cm-1": 1921, "strongest_line_percent_of_area": 32, "strongest_line_efficiency_1e-9_per_cm_per_sr": 490, "total_efficiency_1e-9_per_cm_per_sr": 1500, "lines": [{"frequency_cm-1": 89, "symmetry": "Bg", "area_percent_of_strongest": 19, "kinetic_energy_and_motion": "La 90%"}, {"frequency_cm-1": 102, "symmetry": "Ag", "area_percent_of_strongest": 8, "kinetic_energy_and_motion": "La 97%"}, {"frequency_cm-1": 177, "symmetry": "Ag", "area_percent_of_strongest": 35, "kinetic_energy_and_motion": "La 84%"}, {"frequency_cm-1": 206, "symmetry": "Bg", "area_percent_of_strongest": 40, "kinetic_energy_and_motion": "C 85%; turns C₂ groups"}, {"frequency_cm-1": 270, "symmetry": "Ag", "area_percent_of_strongest": 24, "kinetic_energy_and_motion": "C 78%, La 16%; turns C₂ groups"}, {"frequency_cm-1": 352, "symmetry": "Bg", "area_percent_of_strongest": 41, "kinetic_energy_and_motion": "O 92%; stretches La–O"}, {"frequency_cm-1": 363, "symmetry": "Ag", "area_percent_of_strongest": 28, "kinetic_energy_and_motion": "O 92%; stretches La–O"}, {"frequency_cm-1": 385, "symmetry": "Ag", "area_percent_of_strongest": 22, "kinetic_energy_and_motion": "O 97%; stretches La–O"}, {"frequency_cm-1": 1921, "symmetry": "Ag", "area_percent_of_strongest": 100, "kinetic_energy_and_motion": "C 100%; stretches C–C"}], "optical_modes_by_where_symmetry_allows_them": {"Raman": "6Ag + 3Bg", "infrared": "2Au + 4Bu"}, "mean_electronic_permittivity": 4.34}, "ground_state": {"method": "r²SCAN", "program": "dft", "energy_above_hull_meV_per_atom": 34, "magnetic_order": "none"}, "notes_on_the_results": {"notes": ["In the vibration at 1921 cm⁻¹, with the largest move of an atom taken as 0.1 Å, the first-order changes of length include +0.20 Å for C–C (1.25 Å long) and −0.07 to +0.04 Å for La–C (2.82 to 3.16 Å long, and changing most at 2.82).", "A separate calculation of its harmonic spectrum, by frozen waves, found no imaginary mode at its own wavevectors."]}, "run_times": {"this_property": ["r²SCAN DFPT Γ-point phonons, permittivity and Born charges with their ground state (6 atoms, 96 k-points, further k-points of its own for the field's response): 13 s on 16 vCPUs (AMD EPYC).", "r²SCAN DFPT Raman tensors and χ⁽²⁾ with their ground state (6 atoms, 48 k-points, 108-point k-mesh for the density and further k-points of its own for the field's response): 23 s on 16 vCPUs (AMD EPYC).", "Together these used 9.6 vCPU-minutes."]}}